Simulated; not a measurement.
{"property": "formation energy and charge levels of a defect in a 2D semiconductor or insulator", "host": "monolayer HfS₂ (1T)", "formula": "HfS2", "defect": "Cu on a site of Hf", "symbol": "Cu_Hf", "series": ["Atoms on a site of Hf, in monolayer HfS₂, with what is put in changing", "Monolayers with Cu on the site of a cation, with the host changing"], "method": "Plane-wave PAW DFT in our DFT code, on a free-standing monolayer that repeats only in its plane, with no symmetry and no vibrations. r²SCAN+rVV10 made 98 rough relaxations in a cell of 36 sites at one k-point, from different sites, remade bonds, random moves and net spins, and from the lowest neutral shapes among 120 relaxations in the learned potential PET-MAD and in another. r²SCAN+rVV10 relaxed the lowest few at each charge in the main cell of 108 sites at Γ, and HSE06, which has no dispersion here, relaxed the lowest few of those, and each charge's shape at the next. r²SCAN+rVV10 also tried HSE06's lowest. rev-vdW-DF2 relaxed only r²SCAN+rVV10's lowest, or failing that HSE06's. Each of these three functionals has its own lattice, which is held. Forces were brought under 0.025 eV/Å. The charges from −2 to +2 were tried. The screened hybrid is a single point on HSE06's structure. It is r²SCAN with a share of exact exchange that follows the sheet's calculated screening, from 10% at short range to 100% at long range. Spin–orbit coupling is only in the values that name it, which are single points with any moment along the normal. Each listed charge's lowest state in the main cell was tested by our DFT code's search for lower electronic states. A charged cell is corrected to a lone defect by our own form of the dielectric-slab correction (after Komsa and others, Phys. Rev. X 4, 031044), with r²SCAN+rVV10's static polarisabilities and the far atoms' potentials.", "lab_check_and_known_error": "This kind missed its lab check for levels, sites and ionisation energies, and passed it for the type of doping. The levels were measured by tunnelling in Mo and W dichalcogenides on substrates, while these sheets are free, and are themselves uncertain by 0.1 to 0.35 eV. With spin–orbit shifts added, HSE06's one-electron levels missed 21 measured depths by 0.30 eV on average (14% of the gap, against a mark of 10%), mostly by being shallower, and ordered 87% of clearly different pairs rightly. Its charge transition levels missed 12 by 0.29 eV (15%), the screened hybrid's by 0.27 (14%), and both ordered only 55% rightly. HSE06 had the measured type of doping in 24 of 26 cases, and the site, shape or spin in 10 of 14, some of them measured on thicker crystals, and two hosts' ionisation energies missed by 3% on average. Before doubtful measurements were set aside those were 25 of 29, 10 of 15 and, for three hosts, 6%. No formation energy was checked against a measurement. In r²SCAN+rVV10, and mostly in Mo and W dichalcogenides, a cell about twice as large moved formation energies and levels by 0.02 eV on average (under 1% of the mean energy or gap), though a shallow carrier's can move by 0.2. In that functional VASP repeated 49 formation energies to 0.02 eV on average (0.7% of their mean size), and 99 levels to under 0.01 eV (0.3% of the gap). In 59 cases from across this kind, a search with three times the starts found an HSE06 state that was over 0.1 eV lower (4% of a typical gap) at 10 of 195 charges, by up to 0.85 eV, though at none in a Mo or W dichalcogenide.", "definitions": "A defect counts as named while its guests stay near their sites and no other atom leaves its own by most of a bond. Other defects of the same atoms, such as swaps, weren't searched in full. Charge transition levels are thermodynamic, between the lowest shapes and spins found at each charge, and include the weakly screened energy of charging a sheet in vacuum. Of the band gaps, only the screened hybrid's and G₀W₀'s have that energy too, so a level just beyond another method's edge (a negative depth) can be inside a free sheet's gap. The screened hybrid's depths can be a few tenths of an eV too large, as its gap is mostly wider than G₀W₀'s and lacks spin–orbit coupling. A substrate or a dielectric would narrow the gap, and make donors and acceptors shallower. A carrier spreads over the cell if its mean weight on the outer half of the atoms is over 60% of that on all. A charge that is only such a carrier isn't counted, and a method that doesn't hold a charge has no value for its levels. A defect that is positive at mid-gap acts as a donor, and one that is negative as an acceptor, while a neutral one may still be a deep trap. There two charges are given where a level lies within 0.1 eV, and a neutral defect's spread carrier counts as given up. The screening length is 2π times the in-plane polarisability. One-electron levels are Kohn–Sham eigenvalues above that method's valence band, aligned by the far atoms with no charge correction. They're among the ten bands on either side of the last filled one, less those that spread over the cell. Without spin or spin–orbit coupling each holds two electrons. HSE06's solid reservoirs have r²SCAN+rVV10's cells, which are scaled to its own minimum unless they hold layers, chains or molecules. In a limit that is rich in one of the host's elements, the monolayer sets the other's, and no further compound is considered. A method in which the monolayer is unstable against its elements has no such limits. Heights count from the bent sheet, and nearest atoms are in Å from the defect's middle, with z along the normal. Moments are Hirshfeld's. A small v is a vacancy.", "notes": ["Cu_Hf(+2) fits the model of its charge poorly, so its correction is less sure.", "Cu_Hf(-2) has its Cu 0.14 Å from the site in r²SCAN+rVV10, from which rev-vdW-DF2 starts, against HSE06's 0.01.", "The charge -3 wasn't tried, and may be stable too.", "In the screened hybrid the charge +2 isn't listed as stable, since it's the lowest only at Fermi levels where the perfect sheet itself traps carriers, or within 0.05 eV of those."], "host_values": {"lattice_constants_Å": {"HSE06": [3.649], "r²SCAN+rVV10": [3.633], "rev-vdW-DF2": [3.629]}, "bonds_in_HSE06_Å": {"Hf–S": [2.55]}, "band_gap_eV": {"HSE06": 2.18, "screened hybrid": 3.05, "r²SCAN+rVV10": 1.63, "rev-vdW-DF2": 1.22, "r²SCAN+rVV10 with spin–orbit coupling": 1.56, "G₀W₀ from r²SCAN, on HSE06's structure": 3.04}, "valence_band_from_the_vacuum_eV": {"HSE06": -7.06, "screened hybrid": -7.5, "r²SCAN+rVV10": -6.71, "rev-vdW-DF2": -6.52, "r²SCAN+rVV10 with spin–orbit coupling": -6.64}, "static_screening_length_in_r²SCAN+rVV10_Å": 101.8, "carriers_trapped_by_the_perfect_sheet": {"about": "In the same cells and methods, the sheet with no defect was searched for a pair of holes or of electrons that traps itself, from joined atoms and broken bonds, and in HSE06 for a single carrier, from a few distortions. A positive depth means that they are lower trapped than in the band, and a negative one that the state is metastable. No barrier to trapping was calculated, and none of this was checked against a measurement.", "states": [{"carriers": "two holes", "structure_in_HSE06": "Of the host's atoms, these have drawn together: S–S from 3.65 to 2.09 Å. Of the host's atoms, these have drawn apart: Hf–S from 2.55 to 3.66 Å (×2). The sheet bends by 0.2 Å across the cell.", "transition": "(+2/0)", "above_the_valence_band_eV": {"HSE06": -0.27, "screened hybrid": 0.06, "r²SCAN+rVV10": -0.7}}]}, "formation_energy_eV_per_formula_unit": {"HSE06": -5.32, "r²SCAN+rVV10": -5.21, "rev-vdW-DF2": -4.72}}, "formation_energy_when_neutral_eV": {"from fcc Cu and hcp Hf": {"HSE06": 6.89, "r²SCAN+rVV10": 7.06, "rev-vdW-DF2": 6.51}, "on the two limits": "They are lower bounds, since a guest's own compounds with the host's elements may form first, which can raise them by several eV.", "Hf-rich, with Cu from fcc Cu": {"HSE06": 6.89, "r²SCAN+rVV10": 7.06, "rev-vdW-DF2": 6.51}, "S-rich, with Cu from fcc Cu": {"HSE06": 1.58, "r²SCAN+rVV10": 1.86, "rev-vdW-DF2": 1.79}}, "charge_with_the_Fermi_level_at_mid_gap": {"HSE06": "-1", "screened hybrid": "-1", "r²SCAN+rVV10": "-1", "rev-vdW-DF2": "-1"}, "charges_stable_within_the_gap": {"HSE06": [1, 0, -1, -2], "screened hybrid": [1, 0, -1, -2]}, "charge_transition_levels": [{"transition": "(+2/+1)", "from_the_vacuum_eV": {"HSE06": -7.45, "screened hybrid": -7.46, "r²SCAN+rVV10": -7.23, "r²SCAN+rVV10 with spin–orbit coupling": -7.21}, "above_the_valence_band_eV": {"HSE06": -0.4, "screened hybrid": 0.04, "r²SCAN+rVV10": -0.52, "r²SCAN+rVV10 with spin–orbit coupling": -0.57}, "below_the_conduction_band_eV": {"HSE06": 2.58, "screened hybrid": 3.02, "r²SCAN+rVV10": 2.15, "r²SCAN+rVV10 with spin–orbit coupling": 2.13}, "notes_on_the_results": {"caution": ["In HSE06 and the screened hybrid the perfect sheet's own level for trapped holes is deeper than this one or within 0.2 eV of it, so in this step the defect holds them little better, if at all."]}}, {"transition": "(+1/0)", "from_the_vacuum_eV": {"HSE06": -6.8, "screened hybrid": -6.81, "r²SCAN+rVV10": -6.63, "rev-vdW-DF2": -6.54, "r²SCAN+rVV10 with spin–orbit coupling": -6.63}, "above_the_valence_band_eV": {"HSE06": 0.26, "screened hybrid": 0.68, "r²SCAN+rVV10": 0.08, "rev-vdW-DF2": -0.02, "r²SCAN+rVV10 with spin–orbit coupling": 0.01}, "below_the_conduction_band_eV": {"HSE06": 1.92, "screened hybrid": 2.37, "r²SCAN+rVV10": 1.55, "rev-vdW-DF2": 1.24, "r²SCAN+rVV10 with spin–orbit coupling": 1.55}}, {"transition": "(0/-1)", "from_the_vacuum_eV": {"HSE06": -6.08, "screened hybrid": -6.27, "r²SCAN+rVV10": -6.4, "rev-vdW-DF2": -6.39, "r²SCAN+rVV10 with spin–orbit coupling": -6.4}, "above_the_valence_band_eV": {"HSE06": 0.97, "screened hybrid": 1.22, "r²SCAN+rVV10": 0.31, "rev-vdW-DF2": 0.13, "r²SCAN+rVV10 with spin–orbit coupling": 0.24}, "below_the_conduction_band_eV": {"HSE06": 1.21, "screened hybrid": 1.83, "r²SCAN+rVV10": 1.31, "rev-vdW-DF2": 1.09, "r²SCAN+rVV10 with spin–orbit coupling": 1.32}}, {"transition": "(-1/-2)", "from_the_vacuum_eV": {"HSE06": -5.67, "screened hybrid": -5.63, "r²SCAN+rVV10": -5.44, "rev-vdW-DF2": -5.37, "r²SCAN+rVV10 with spin–orbit coupling": -5.44}, "above_the_valence_band_eV": {"HSE06": 1.39, "screened hybrid": 1.86, "r²SCAN+rVV10": 1.27, "rev-vdW-DF2": 1.15, "r²SCAN+rVV10 with spin–orbit coupling": 1.2}, "below_the_conduction_band_eV": {"HSE06": 0.79, "screened hybrid": 1.19, "r²SCAN+rVV10": 0.36, "rev-vdW-DF2": 0.07, "r²SCAN+rVV10 with spin–orbit coupling": 0.36}}], "agreement_of_the_methods": "HSE06, r²SCAN+rVV10 and rev-vdW-DF2 agree on the sign of the formation energy from the elements, and span 0.55 eV, or 8% of the largest. HSE06, screened hybrid, r²SCAN+rVV10 and rev-vdW-DF2 agree on its charge at mid-gap. From the vacuum, the 3 functionals' (+2/+1) levels span 0.23 eV, or 11% of HSE06's gap. From the vacuum, the 4 functionals' (+1/0) levels span 0.27 eV, or 12% of HSE06's gap. From the vacuum, the 4 functionals' (0/-1) levels span 0.32 eV, or 15% of HSE06's gap. From the vacuum, the 4 functionals' (-1/-2) levels span 0.30 eV, or 14% of HSE06's gap.", "states": [{"charge": 2, "method": "HSE06", "net_spin_μB": 1, "structure": "One Cu lies 0.05 Å along the normal and 0.07 Å sideways from a site of Hf, with 5 S at 2.26 (×4) and 2.68 Å and 5 Hf at 3.64 (×3), 3.65 and 3.68 Å. From it, that site's other neighbours are 1 S at 3.54 Å. Around a taken site of Hf, S–S has closed from 3.65 to 3.20 Å (×2). Of the host's atoms, these have drawn together: S–S from 3.65 to 2.09 Å. Of the host's atoms, these have drawn apart: Hf–S from 2.55 to 3.60 Å. The sheet bends by 0.1 Å across the cell.", "largest_moments_μB": ["S 0.58", "S 0.10", "S 0.08", "Cu 0.07"], "Bader_charges_e": ["Cu +0.71"], "one_electron_levels_in_the_gap_eV": {"HSE06": ["1.12: up, empty, 65% on S, 24% on Cu, 12% on Hf", "0.73: down, empty, 84% on S, 8% on Cu, 8% on Hf", "1.17: down, empty, 65% on S, 23% on Cu, 12% on Hf"], "r²SCAN+rVV10 with spin–orbit coupling": ["0.05: empty", "0.49: empty", "0.54: empty"]}, "charge_correction_eV": 1.85, "nearest_atoms": ["Cu 0.00 0.00 0.09", "S 1.57 0.87 -1.27", "S -1.63 0.89 -1.21", "S 1.62 -1.08 1.23", "S -1.57 -0.97 1.41", "S 0.02 2.26 1.54", "S -0.24 -3.06 -1.68", "Hf 3.64 -0.08 -0.03", "Hf -1.83 -3.19 0.31", "Hf 1.83 3.14 -0.05", "Hf -3.64 -0.05 0.11", "Hf -1.83 3.15 0.00", "Hf 1.89 -3.34 0.01"]}, {"charge": 1, "method": "HSE06", "net_spin_μB": 0, "structure": "One Cu lies 0.15 Å sideways from a site of Hf, with 5 S at 2.28 (×3), 2.29 and 2.74 Å and 4 Hf at 3.48 (×2) and 3.59 (×2) Å. From it, that site's other neighbours are 1 S at 3.63 Å. Around a taken site of Hf, S–S has closed from 3.65 to 3.18 Å. Of the host's atoms, these have drawn together: S–S from 3.65 to 2.09 Å. Of the host's atoms, these have drawn apart: Hf–S from 2.55 to 3.60 Å. The sheet bends by 0.1 Å across the cell.", "Bader_charges_e": ["Cu +0.72"], "one_electron_levels_in_the_gap_eV": {"HSE06": ["1.29: empty, 64% on S, 25% on Cu, 12% on Hf"], "r²SCAN+rVV10 with spin–orbit coupling": ["0.60 (×2): empty"]}, "charge_correction_eV": 0.46, "nearest_atoms": ["Cu 0.00 0.00 0.10", "S 1.61 -1.17 1.20", "S 1.60 0.87 -1.26", "S -1.57 -1.06 1.38", "S -1.65 0.89 -1.21", "S 0.03 2.17 1.77", "S -0.24 -3.14 -1.70", "Hf 1.75 3.00 0.26", "Hf -1.74 3.01 0.30", "Hf 3.59 -0.15 -0.05", "Hf -3.59 -0.11 0.08", "Hf -1.82 -3.26 0.28", "Hf 1.89 -3.41 -0.01"], "next_states_found": [{"higher_by_eV": {"HSE06": 0.27}, "net_spin_μB": 0, "structure": "One Cu lies 0.38 Å along the normal and 0.53 Å sideways from a site of Hf, with 5 S at 2.21 (×2), 2.25, 2.37 and 2.44 Å and 3 Hf at 3.16, 3.38 and 3.60 Å. From it, that site's other neighbours are 1 S at 3.61 Å. Of the host's atoms, these have drawn together: S–S from 3.56 to 2.11 Å. The sheet bends by 0.5 Å across the cell."}, {"higher_by_eV": {"HSE06": 0.38}, "net_spin_μB": 2, "structure": "One Cu lies 0.47 Å sideways from a site of Hf, with 6 S at 2.30 (×2), 2.39 (×2) and 2.57 (×2) Å and 3 Hf at 3.25 and 3.41 (×2) Å. Of the host's atoms, these have drawn together: S–S from 3.56 to 2.16 Å. The sheet bends by 0.2 Å across the cell."}]}, {"charge": 0, "method": "HSE06", "net_spin_μB": 1, "structure": "One Cu lies 0.87 Å along the normal and 0.76 Å sideways from a site of Hf, with 4 S at 2.21, 2.27, 2.35 and 2.40 Å and 2 Hf at 3.05 and 3.12 Å. From it, that site's other neighbours are 2 S at 3.02 and 3.92 Å. Of the host's atoms, these have drawn together: S–S from 3.56 to 2.12 Å. The sheet bends by 0.4 Å across the cell.", "largest_moments_μB": ["Cu 0.44", "S 0.20", "S 0.17", "S 0.08"], "Bader_charges_e": ["Cu +0.68"], "one_electron_levels_in_the_gap_eV": {"HSE06": ["1.47: down, empty, 53% on S, 40% on Cu, 7% on Hf"], "r²SCAN+rVV10 with spin–orbit coupling": ["0.60: empty"]}, "nearest_atoms": ["Cu 0.33 -0.19 -0.90", "S -1.84 0.81 -0.64", "S -1.99 -0.54 0.99", "S 1.64 1.51 -1.46", "S -0.32 -2.14 -1.86", "S 1.42 -0.87 1.06", "S -0.23 2.51 1.89", "Hf 1.50 -2.95 -0.33", "Hf 3.32 0.22 -0.14", "S 3.40 -1.88 -1.64", "Hf 1.46 3.32 0.35", "Hf -2.04 3.36 0.56", "Hf -2.14 -2.99 -0.34", "Hf -4.24 0.15 0.03"], "next_states_found": [{"higher_by_eV": {"HSE06": 0.16}, "net_spin_μB": 1, "structure": "One Cu lies 0.08 Å along the normal and 0.27 Å sideways from a site of Hf, with 5 S at 2.40 (×2), 2.44 (×2) and 2.54 Å and 4 Hf at 3.33 (×2) and 3.54 (×2) Å. From it, that site's other neighbours are 1 S at 3.70 Å. Of the host's atoms, these have drawn together: S–S from 3.65 to 2.09 Å. Of the host's atoms, these have drawn apart: Hf–S from 2.55 to 3.57 Å. The sheet bends by 0.2 Å across the cell."}, {"higher_by_eV": {"HSE06": 0.6}, "net_spin_μB": 1, "structure": "One Cu lies on a site of Hf, with 6 S at 2.33 (×4) and 2.60 (×2) Å and 6 Hf at 3.60 (×2) and 3.63 (×4) Å."}]}, {"charge": -1, "method": "HSE06", "net_spin_μB": 0, "structure": "One Cu lies on a site of Hf, with 4 S at 2.29 Å and 6 Hf at 3.54 (×2), 3.62 (×2) and 3.63 (×2) Å. From it, that site's other neighbours are 2 S at 2.98 Å. The sheet bends by 0.3 Å across the cell.", "Bader_charges_e": ["Cu +0.74"], "one_electron_levels_in_the_gap_eV": {"HSE06": ["1.47: empty, 63% on S, 25% on Cu, 11% on Hf"], "r²SCAN+rVV10 with spin–orbit coupling": ["0.77 (×2): empty"]}, "charge_correction_eV": 0.48, "nearest_atoms": ["Cu 0.00 0.00 -0.01", "S -1.74 -0.86 1.21", "S -0.12 1.94 1.21", "S 1.75 0.85 -1.22", "S 0.13 -1.95 -1.22", "S -2.02 1.16 -1.85", "S 2.02 -1.17 1.84", "Hf 1.77 3.06 0.00", "Hf -1.76 -3.07 0.00", "Hf -1.86 3.08 -0.37", "Hf -3.60 0.07 -0.37", "Hf 1.87 -3.09 0.36", "Hf 3.61 -0.08 0.36"], "next_states_found": [{"higher_by_eV": {"HSE06": 0.12}, "net_spin_μB": 2, "structure": "One Cu lies on a site of Hf, with 6 S at 2.48 Å and 6 Hf at 3.57 Å."}, {"higher_by_eV": {"HSE06": 0.18}, "net_spin_μB": 0, "structure": "One Cu lies 0.60 Å along the normal and 0.88 Å sideways from a site of Hf, with 4 S at 2.28, 2.33, 2.36 and 2.52 Å and 2 Hf at 2.88 Å. From it, that site's other neighbours are 2 S at 2.94 and 3.75 Å. Of the host's atoms, these have drawn together: S–S from 3.56 to 2.13 Å. The sheet bends by 0.3 Å across the cell."}]}, {"charge": -2, "method": "HSE06", "net_spin_μB": 1, "structure": "One Cu lies on a site of Hf, with 4 S at 2.43 Å and 6 Hf at 3.49 (×2) and 3.56 (×4) Å. From it, that site's other neighbours are 2 S at 2.86 and 2.88 Å. The sheet bends by 0.2 Å across the cell.", "largest_moments_μB": ["Cu 0.50", "S 0.10", "S 0.10", "S 0.10", "S 0.10"], "Bader_charges_e": ["Cu +0.81"], "one_electron_levels_in_the_gap_eV": {"HSE06": ["0.24: up, filled, 78% on S, 13% on Cu, 8% on Hf", "0.07: down, filled, 76% on S, 15% on Cu, 9% on Hf", "2.17: down, empty, 42% on S, 32% on Hf, 27% on Cu"], "r²SCAN+rVV10 with spin–orbit coupling": ["0.16: filled", "0.37: filled", "0.40: filled", "1.28: empty"]}, "charge_correction_eV": 1.93, "nearest_atoms": ["Cu 0.00 0.00 0.00", "S -0.10 2.04 1.32", "S -1.82 -0.93 1.32", "S 1.81 0.94 -1.32", "S 0.09 -2.03 -1.32", "S 2.00 -1.15 1.70", "S -2.01 1.16 -1.70", "Hf 1.74 3.03 0.00", "Hf -1.75 -3.02 0.00", "Hf 1.81 -3.06 0.19", "Hf 3.56 -0.04 0.20", "Hf -1.83 3.06 -0.20", "Hf -3.57 0.05 -0.20"]}], "lowest_neutral_shapes_of_the_search": [{"method": "r²SCAN+rVV10, roughly, in the small cell", "above_the_lowest_eV": 0.0, "net_spin_μB": 1, "structure": "One Cu lies on a site of Hf, with 6 S at 2.35 (×4) and 2.56 (×2) Å and 6 Hf at 3.59 (×2) and 3.62 (×4) Å."}, {"method": "r²SCAN+rVV10, roughly, in the small cell", "above_the_lowest_eV": 0.06, "net_spin_μB": 1, "structure": "One Cu lies 0.44 Å along the normal and 0.66 Å sideways from a site of Hf, with 5 S at 2.26, 2.29, 2.34, 2.36 and 2.52 Å and 3 Hf at 3.02, 3.13 and 3.59 Å. From it, that site's other neighbours are 1 S at 3.59 Å. Of the host's atoms, these have drawn together: S–S from 3.56 to 2.17 Å. The sheet bends by 0.2 Å across the cell."}, {"method": "r²SCAN+rVV10, roughly, in the small cell", "above_the_lowest_eV": 0.19, "net_spin_μB": 1, "structure": "One Cu lies 0.71 Å along the normal and 0.77 Å sideways from a site of Hf, with 4 S at 2.22, 2.26, 2.32 and 2.36 Å and 2 Hf at 2.99 and 3.08 Å. From it, that site's other neighbours are 2 S at 2.87 and 3.79 Å. Of the host's atoms, these have drawn together: S–S from 3.56 to 2.13 Å. The sheet bends by 0.2 Å across the cell."}, {"method": "r²SCAN+rVV10, roughly, in the small cell", "above_the_lowest_eV": 0.27, "net_spin_μB": 1, "structure": "One Cu lies 0.09 Å along the normal and 0.32 Å sideways from a site of Hf, with 5 S at 2.41 (×4) and 2.46 Å and 4 Hf at 3.28, 3.30, 3.46 and 3.54 Å. From it, that site's other neighbours are 1 S at 3.74 Å. Of the host's atoms, these have drawn together: S–S from 3.63 to 2.11 Å. Of the host's atoms, these have drawn apart: Hf–S from 2.54 to 3.57 Å."}], "run_times": ["r²SCAN+rVV10 single point in our DFT code (36 atoms): 14 s on 4 vCPUs (AMD EPYC).", "r²SCAN+rVV10 rough relaxations of the search, up to eight in turn, in our DFT code, 22 runs (36 atoms): 30 to 2,743 s each on 4 vCPUs (AMD EPYC, Intel Xeon).", "relaxations with a learned potential, and not DFT (36 atoms): 9 s on one shared H100.", "relaxations with the learned potential PET-MAD, and not DFT (36 atoms): 75 s on 16 vCPUs (AMD EPYC).", "r²SCAN+rVV10 single point in our DFT code, 7 runs (108 atoms): 43 to 233 s each on 16 vCPUs (AMD EPYC, Intel Xeon).", "r²SCAN+rVV10 relaxation in our DFT code, 16 runs (108 atoms): 88 to 644 s each on 16 vCPUs (AMD EPYC, Intel Xeon).", "HSE06 single point in our DFT code (108 atoms): 17 s on one H200.", "HSE06 relaxation in our DFT code, 23 runs (108 atoms): 16 to 57 s each on one H100.", "HSE06 search for a lower electronic state in our DFT code, 5 runs (108 atoms): 35 to 54 s each on one H100.", "r²SCAN+rVV10 search for a lower electronic state in our DFT code, 7 runs (108 atoms): 270 to 855 s each on 16 vCPUs (Intel Xeon).", "screened hybrid single point in our DFT code (108 atoms): 38 s on one H200.", "screened hybrid single point with a search for a lower electronic state in our DFT code, 5 runs (108 atoms): 50 to 126 s each on one H100.", "rev-vdW-DF2 single point in our DFT code (108 atoms): 30 s on 16 vCPUs (AMD EPYC).", "rev-vdW-DF2 relaxation with a search for a lower electronic state in our DFT code, 5 runs (108 atoms): 62 to 1,362 s each on 16 vCPUs (AMD EPYC, Intel Xeon).", "r²SCAN+rVV10 spin–orbit single point in our DFT code (108 atoms): 22 s on one H100.", "r²SCAN+rVV10 spin–orbit single point with a search for a lower electronic state in our DFT code, 5 runs (108 atoms): 22 to 47 s each on one H100."]}